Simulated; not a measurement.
{"material": "Li2PdIn", "structure_type": "space group F-43m", "space_group": "F-43m (216)", "method": "Plane-wave PAW DFT, on a perfect, fully ordered crystal. r²SCAN, PBEsol and RPBE each relaxed it at 0 K within its space group, and searched its primitive cell for a lower electronic or magnetic state. Each keeps its own lattice. The main method is r²SCAN, whose lattice and moments any further method takes, with no such search. Spin–orbit coupling is left out unless it's named. Each film or square line is a flawless single crystal at 295 K, with the bulk's bands, and with walls that are assumed to scatter every electron diffusely. Grain boundaries, liners, surface states and confinement are left out, so the narrowest widths only show that model's limit. It's solved in the relaxation-time approximation, in which each state takes the transport time of the nearest patch of the Fermi surface in the bulk's full Boltzmann solution for scattering by phonons. A mean is over 192 evenly spread orientations, as for long grains in series.", "lab_check": "This model passed its lab check on elemental metals' films. With diffuse faces the main method differed from 16 measured rises in resistivity of thin single-crystal films, of 6 elemental metals and nearly all from one laboratory, by 39% on average (12 too low), where our limit for passing is 50%, and gave about half of the one magnet's. It differed from 12 less certain values by a factor of 1.5 on average. An earlier study of this model missed a stricter limit on more films. Lines are unchecked. No compound has a firm check.", "conventional_cell_by_method": {"r²SCAN": {"a_A": 6.3569}, "PBEsol": {"a_A": 6.3111}, "RPBE": {"a_A": 6.4901}}, "primitive_cell_in_r²SCAN": {"vectors_A": [[0.0, 3.1785, 3.1785], [3.1785, 0.0, 3.1785], [3.1785, 3.1785, 0.0]], "fractional_sites": [["Li", 0.0, 0.0, 0.0], ["Li", 0.25, 0.25, 0.25], ["Pd", 0.5, 0.5, 0.5], ["In", 0.75, 0.75, 0.75]]}, "largest_difference_from_a_fuller_solution_on_the_Cartesian_axes_at_5_to_20_nm_percent": {"r²SCAN": 0.2, "PBEsol": 0.3, "RPBE": 0.3, "r²SCAN with spin–orbit coupling": 0.4}, "widths_nm": [2, 3, 4, 5, 7, 10, 15, 20, 30, 50], "mean_resistivity_uohm_cm": {"r²SCAN": {"bulk": 8.3, "film": [27.5, 21.7, 18.7, 16.7, 14.4, 12.6, 11.1, 10.4, 9.65, 9.07], "line": [51.4, 37.3, 30.1, 25.7, 20.7, 16.9, 13.9, 12.5, 11.0, 9.84]}, "PBEsol": {"bulk": 8.05, "film": [26.8, 21.2, 18.2, 16.3, 14.1, 12.3, 10.8, 10.1, 9.38, 8.81], "line": [50.4, 36.5, 29.5, 25.2, 20.3, 16.5, 13.6, 12.1, 10.7, 9.57]}, "RPBE": {"bulk": 9.56, "film": [29.9, 23.8, 20.5, 18.5, 16.0, 14.1, 12.5, 11.7, 11.0, 10.4], "line": [54.8, 40.0, 32.4, 27.9, 22.6, 18.6, 15.4, 13.9, 12.4, 11.2]}, "r²SCAN with spin–orbit coupling": {"bulk": 8.42, "film": [27.7, 21.9, 18.8, 16.9, 14.6, 12.7, 11.3, 10.5, 9.77, 9.19], "line": [51.6, 37.5, 30.3, 25.9, 20.9, 17.1, 14.1, 12.6, 11.1, 9.96]}}, "least_and_most_of_the_orientations_tried_in_r²SCAN_uohm_cm": {"film": {"5 nm": [14.3, 18.3], "10 nm": [11.5, 13.4], "20 nm": [9.93, 10.8]}, "line": {"5 nm": [21.3, 27.7], "10 nm": [15.2, 17.9], "20 nm": [11.8, 12.9]}}, "by_top_face_in_r²SCAN_uohm_cm": {"(001), with the current along [110]": {"film": {"5 nm": 18.3, "10 nm": 13.4, "20 nm": 10.8}, "line": {"5 nm": 26.6, "10 nm": 17.2, "20 nm": 12.5}}, "(001), with the current at right angles to [110]": {"film": {"5 nm": 18.3, "10 nm": 13.4, "20 nm": 10.8}, "line": {"5 nm": 26.6, "10 nm": 17.2, "20 nm": 12.5}}, "(110), with the current along [1-10]": {"film": {"5 nm": 14.3, "10 nm": 11.5, "20 nm": 9.93}, "line": {"5 nm": 26.6, "10 nm": 17.2, "20 nm": 12.5}}, "(110), with the current at right angles to [1-10]": {"film": {"5 nm": 16.1, "10 nm": 12.5, "20 nm": 10.4}, "line": {"5 nm": 27.6, "10 nm": 17.8, "20 nm": 12.8}}, "(111), with the current along [10-1]": {"film": {"5 nm": 17.2, "10 nm": 12.7, "20 nm": 10.4}, "line": {"5 nm": 26.9, "10 nm": 17.4, "20 nm": 12.6}}, "(111), with the current at right angles to [10-1]": {"film": {"5 nm": 17.2, "10 nm": 12.7, "20 nm": 10.4}, "line": {"5 nm": 25.2, "10 nm": 16.6, "20 nm": 12.3}}}, "mean_resistivity_of_a_10_nm_line": {"range_across_methods_as_percent_of_their_mean": 12.0, "over_copper's_in_the_same_functional": {"r²SCAN": 2.08, "PBEsol": 2.06, "RPBE": 2.14, "r²SCAN with spin–orbit coupling": 2.1}}, "mean_resistivity_of_a_5_nm_line": {"range_across_methods_as_percent_of_their_mean": 10.0, "over_copper's_in_the_same_functional": {"r²SCAN": 1.77, "PBEsol": 1.76, "RPBE": 1.81, "r²SCAN with spin–orbit coupling": 1.79}}, "run_times": ["r²SCAN relaxation of the crystal, with a search for lower electronic states, in the DFT code (4 atoms): 30 s on 32 vCPUs (Intel Xeon).", "PBEsol relaxation of the crystal, with a search for lower electronic states, in the DFT code (4 atoms): 22 s on 32 vCPUs (Intel Xeon).", "RPBE relaxation of the crystal, with a search for lower electronic states, in the DFT code (4 atoms): 34 s on 32 vCPUs (AMD EPYC 9755).", "r²SCAN phonons and phonon-limited resistivity, in the DFT code (4 atoms): 40 s on one H100.", "PBEsol phonons and phonon-limited resistivity, in the DFT code (4 atoms): 39 s on one H100.", "RPBE phonons and phonon-limited resistivity, in the DFT code (4 atoms): 43 s on one H100.", "r²SCAN with spin–orbit coupling phonons and phonon-limited resistivity, in the DFT code (4 atoms): 98 s on one H100."]}